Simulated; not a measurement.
{"formula": "Y3Os8B6", "space_group": "Fmmm", "property": "Mössbauer parameters", "of": {"nucleus": "189Os"}, "method": {"name": "r²SCAN", "program": "dft", "known_error": "These runs use's own PAW data, which differ from the ground state's."}, "notes": ["The parameters are for atoms at rest. Velocities are for the γ ray of 36.2 keV. The coupling is eQVzz, for the ground level's tabulated quadrupole moment Q of +860 mb (Stone, IAEA, INDC(NDS)-0833, 2021). A site's number counts its element's sites in the structure's order.", "The isomer shift is against a source of ¹⁸⁹Ir, from the density at the nucleus by a straight line that is fitted to the measured shifts of 5 sites. So few sites, none of them in an alloy, make the known error itself unsure, and three of them are complex ions, which we calculated in salts of our own choice. We haven't compared this nucleus's calculated couplings with measured ones.", "Spin–orbit coupling is left out, which can move the gradients at and beside Os. In our tests it moved some heavy elements' by next to nothing, and Bi's in Bi₂Se₃ by over half."], "values": {"sites": {"Os1": {"isomer_shift_mm_per_s": -0.73, "quadrupole_coupling_mm_per_s": 23.9, "Vzz_1e21_V_per_m2": 33.6, "asymmetry": 0.49, "Vzz_axis": "along b"}, "Os2": {"isomer_shift_mm_per_s": -0.32, "quadrupole_coupling_mm_per_s": 17.39, "Vzz_1e21_V_per_m2": 24.4, "asymmetry": 0.08, "Vzz_axis": "along a"}, "Os3": {"isomer_shift_mm_per_s": -0.15, "quadrupole_coupling_mm_per_s": 12.76, "Vzz_1e21_V_per_m2": 17.9, "asymmetry": 0.58, "Vzz_axis": "at 89° to its shortest bond (to B)"}}, "mean_isomer_shift_mm_per_s": -0.34}, "structure": {"cell": {"a": 5.497, "b": 9.509, "c": 17.643}, "sites": [["Y", "4a", 0, 0, 0], ["Y", "8i", 0, 0, 0.179], ["Os", "8f", 0.25, 0.25, 0.25], ["Os", "8i", 0, 0, 0.4202], ["Os", "16j", 0.25, 0.25, 0.09], ["B", "8h", 0, 0.318, 0], ["B", "16m", 0, 0.1509, 0.3252]], "relaxed_in": "r²SCAN", "starting_structure": "a calculated one from the Materials Project"}, "ground_state": {"method": "r²SCAN", "program": "dft", "energy_above_hull_meV_per_atom": 60, "magnetic_order": "none"}, "notes_on_the_results": {"notes": ["By Löwdin's projections in the DFT code, Os1's d orbitals hold 6.97 electrons, and dxy + dx²−y² − (dxz + dyz)/2 − dz² is −0.30, with z along the axis of Vzz; Os2's d orbitals hold 6.92 electrons, and dxy + dx²−y² − (dxz + dyz)/2 − dz² is −0.27, with z along the axis of Vzz; Os3's d orbitals hold 6.91 electrons, and dxy + dx²−y² − (dxz + dyz)/2 − dz² is −0.32, with z along the axis of Vzz. These counts move charge from anions to cations, so they compare only between sites with like neighbours, and to about 0.03 electron. A positive imbalance makes Vzz more positive, but uneven p orbitals, which aren't counted, often outweigh it."]}, "run_times": {"this_property": ["r²SCAN single point with electric field gradients (17 atoms, 864 k-points): 71 s on 4 vCPUs (Intel Xeon).", "r²SCAN single point with electric field gradients on a coarser k-mesh as a check (17 atoms, 384 k-points): 86 s on 4 vCPUs (Intel Xeon).", "r²SCAN single point (17 atoms, 384 k-points): 19 s on 16 vCPUs (AMD EPYC).", "Together these used 16 vCPU-minutes."]}}